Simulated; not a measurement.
{"formula": "Ca2BeSi2O7", "space_group": "P-42_1m", "property": "relaxed structure and formation energy", "method": {"name": "r²SCAN", "program": "dft", "known_error": "On oxides and halides in our tests, it missed measured formation enthalpies by 0.07 eV per atom and volumes by 1% on average. Its competing phases and elements may have used any of our builds. Put on one zero, their energies agreed within 0.13 meV per atom in nine of ten, but about one magnetic run in fifty ended in another state."}, "notes": ["A learned potential took the relaxation's first steps, and DFT finished it. No distortion of lower symmetry was looked for, except any that an order of spins or orbitals brings, so the crystal may be unstable against one.", "The hull is built from a list of measured and predicted phases of these elements, in the same method. Most of those were relaxed by a learned potential and then loosely by DFT, which in a few left the potential's cell as it was.", "A label such as O1 counts that element's sites, in the structure's order.", "The formation energy is relative to fcc Ca, hcp Be, diamond Si and O₂ molecules.", "Our list of phases has no other structure of this formula, so none was compared.", "The gap in r²SCAN is typically 20 to 30% too narrow, by our tests."], "values": {"formation_energy_eV_per_atom": -3.238, "energy_above_hull_meV_per_atom": 0, "cohesive_energy_eV_per_atom": 6.34, "band_gap_eV": 5.8, "gap_is_direct": false, "least_direct_gap_eV": 6.07, "density_g_per_cm3": 3.12, "volume_Å3_per_atom": 11.41, "magnetic_order": "none", "dimensions_of_bonding": 3, "is_polar": false, "nearest_neighbours_Å": {"Si–O": 1.6, "Be–O": 1.65, "Ca–O": 2.35}, "neighbours": {"Ca": "8 O (6 at 2.35 to 2.48 and 2 at 2.79 Å)", "Be": "4 O at 1.65 Å [BeO₄ tetrahedron]", "Si": "4 O (1 at 1.60, 2 at 1.63 and 1 at 1.67 Å) [SiO₄ tetrahedron, angles 102 to 117°]", "O1": "2 Si at 1.67 Å (136° apart) and 2 Ca at 2.44 Å", "O2": "1 Si at 1.60 Å and 3 Ca (1 at 2.35 and 2 at 2.48 Å)", "O3": "1 Si at 1.63 Å, 1 Be at 1.65 Å and 2 Ca at 2.40 and 2.79 Å"}, "shortest_distances_of_other_pairs_Å": {"Be–Si": 2.84, "Ca–Si": 2.98, "Si–Si": 3.09, "Ca–Ca": 3.44, "Ca–Be": 3.68}, "lowest_mixture_of_other_formulas": [{"formula": "CaSiO3", "space_group": "P-1", "share_of_atoms": 0.833, "formation_energy_eV_per_atom": -3.277, "structure_is_from": "the Materials Project"}, {"formula": "BeO", "space_group": "P6_3mc", "share_of_atoms": 0.167, "formation_energy_eV_per_atom": -2.978, "structure_is_from": "the Materials Project"}], "energy_above_that_mixture_meV_per_atom": -11}, "measured": ["Measured at an unlisted temperature: a = 7.433 Å and c = 4.997 Å (Neues Jahrbuch für Mineralogie, Monatshefte, page 186, 2001; COD 9009412). The relaxed volume is 0.8% smaller. In the measured cell, the relaxed fractional coordinates put every atom within 0.02 Å of its measured place.", "Measured: density 3.113 g/cm³ (gugiaite, X-ray density).", "Measured: density 3.113 g/cm³ (gugiaite).", "Measured: volume 11.50 Å³/atom (diffraction)."], "structure": {"cell": {"a": 7.411, "c": 4.984}, "sites": [["Ca", "4e", 0.164, 0.664, 0.4872], ["Be", "2a", 0, 0, 0], ["Si", "4e", 0.3526, 0.8526, 0.0397], ["O", "2c", 0, 0.5, 0.8338], ["O", "4e", 0.3598, 0.8598, 0.7185], ["O", "8f", 0.0863, 0.1647, 0.8185]], "relaxed_in": "r²SCAN", "before_relaxation": {"source": "a measured one from the Crystallography Open Database", "space_group": "P-42_1m", "cell": {"a": 7.433, "c": 4.997}, "sites": [["Ca", "4e", 0.1638, 0.6638, 0.4889], ["Be", "2a", 0, 0, 0], ["Si", "4e", 0.3532, 0.8532, 0.0396], ["O", "2c", 0, 0.5, 0.8359], ["O", "4e", 0.3594, 0.8594, 0.7214], ["O", "8f", 0.0856, 0.1668, 0.8184]]}}, "notes_on_the_results": {"notes": ["Through its 8 O, Ca shares a face with 1 Ca, edges with 4 Ca and 3 Si, and corners with 4 Be and 3 Si. Through its 4 O, Be shares corners with 8 Ca and 4 Si. Through its 4 O, Si shares edges with 3 Ca, and corners with 3 Ca, 2 Be and 1 Si (Si–O–Si 136°).", "The relaxed crystal is itself among the listed phases, one from the Materials Project, and the Materials Project or the COD lists a sample in its space group.", "No moments survive from a start with parallel spins.", "The band gap is indirect, from a point near k = (0.32, 0.26, 0.5) to Γ. The least direct gap lies at Γ. Here k is in the reciprocal axes of the conventional cell."]}, "run_times": {"relaxation_and_ground_state": ["r²SCAN single point, 2 runs (24 atoms): 19 s (45 k-points, spin-polarised) and 22 s (144 k-points) on 4 vCPUs (AMD EPYC).", "r²SCAN relaxation (24 atoms, 45 k-points, 5 steps): 16 s on 4 vCPUs (AMD EPYC).", "r²SCAN single point with band energies (24 atoms, 45 k-points, bands at 44 k-points): 11 s on 16 vCPUs (AMD EPYC).", "r²SCAN single point with band energies, 2 runs (24 atoms, 45 k-points): 18 s (bands at 13 k-points) and 22 s (bands at 10 k-points) on 4 vCPUs (AMD EPYC).", "Together these used 9.4 vCPU-minutes."]}}